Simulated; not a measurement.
{"material": "amorphous Hf₂P₂O₉ on GaN", "family": "amorphous insulators on GaN and silicon carbide", "design": {"channel": "GaN", "host": "P", "guest": "Hf", "share": 0.5, "nitrogen": 0}, "what": "one cell of amorphous Hf₂P₂O₉", "formula": "Hf16O72P16", "method": "Quenched from the melt with the learned potential PET-MAD, which also gave the vibrations, and relaxed with its cell in r²SCAN (our DFT code). The gap with vibrations is from one snapshot, so its difference from the gap at rest is noisy. A gap is at Γ. It passes over one filled level for every 20 anions, and up to as many empty ones that are spread over fewer than ten atoms. The optical permittivity is from r²SCAN in VASP.", "check_against_measurements": {"summary": "Barriers for holes were compared with 18 photoemission values from three groups, mostly of simple oxides on GaN. A change of insulator within one group's values was 0.63 eV off, against 1.03 eV for predicting no change, but among the metal oxides alone it was hardly better than predicting no change. Barriers for electrons failed the same check (1.6 eV off, no better than no change), and oxynitrides, the interface's own dipole and the other properties are unchecked.", "properties": {"barrier for holes": {"bar": "missed, with an error in a change of 0.63 eV, where 0.5 was allowed and predicting no change gives 1.03", "least_change_taken_as_resolved": "0.65 eV"}}, "failed": {"barrier for electrons": "an error in a change of 1.63 eV, against a bar of 0.50 and 1.60 for predicting no change"}}, "known_limit": "Against 12 measured cases on GaN and SiC, ten of this method's conduction edges were within about 0.8 eV, as often high as low. MgO's was about 3 eV too low, and that of an oxide of Al and Ti 1.5 eV too high. So a change in the barrier for electrons between insulators was no better than predicting none.", "caveats": ["By our own rule, a cell is partly crystallised if its cations' strongest Bragg peak is over half a perfect crystal's. Glassy ones have 0.15 to 0.4 of it, and some lie between.", "The hybrid's gaps of these glasses can miss those of real films by about 2 eV either way. Silica's is 9.9 eV against a measured 8.9 (Afanas'ev and Stesmans, 2000), and MgO's barriers on GaN are 2.3 eV for holes and 0.1 for electrons, against a measured 1.2 and 2.8 (Supardan and colleagues, 2019)."], "quench_ps": 13.8, "partly_crystallised": false, "density_g_cm3": 4.617, "optical_permittivity_zz": 2.612, "gap_ev": {"r2scan": 5.293, "hse06": 6.461, "dielectric_dependent_pbe0": 8.556, "dielectric_dependent_pbe0_with_vibrations": 8.347}, "cations": {"Hf": {"anions_around": 5.812, "median_bond_angstrom": 2.078}, "P": {"anions_around": 4.0, "median_bond_angstrom": 1.53}}, "largest_force_left_ev_angstrom": 0.053, "structure_from_learned_potential": {"lattice_angstrom": [[11.825, 0.0, 0.0], [0.0, 11.825, 0.0], [0.0, 0.0, 11.825]], "sites_fractional": [["O", 0.7006, 0.6053, 0.9169], ["O", 0.5226, 0.7469, 0.4678], ["O", 0.4906, 0.8067, 0.1491], ["O", 0.822, 0.0699, 0.9328], ["O", 0.8833, 0.7168, 0.9083], ["O", 0.1801, 0.0483, 0.2982], ["O", 0.5992, 0.8399, 0.649], ["O", 0.1096, 0.8275, 0.4941], ["P", 0.1917, 0.6417, 0.8354], ["O", 0.6752, 0.7407, 0.069], ["P", 0.3657, 0.2306, 0.7965], ["O", 0.7564, 0.3662, 0.4435], ["O", 0.9008, 0.0302, 0.2347], ["P", 0.1338, 0.4748, 0.3976], ["P", 0.8837, 0.0527, 0.8173], ["O", 0.7169, 0.0552, 0.4055], ["Hf", 0.2117, 0.8808, 0.3649], ["O", 0.9919, 0.1769, 0.4226], ["O", 0.5939, 0.3482, 0.5929], ["O", 0.0881, 0.7149, 0.8048], ["Hf", 0.6216, 0.2136, 0.7212], ["Hf", 0.3492, 0.0925, 0.3463], ["P", 0.5942, 0.8367, 0.5209], ["O", 0.6947, 0.1863, 0.1528], ["O", 0.295, 0.7352, 0.8301], ["O", 0.7813, 0.5592, 0.1126], ["Hf", 0.0199, 0.8249, 0.9169], ["O", 0.1775, 0.609, 0.961], ["O", 0.1752, 0.352, 0.3487], ["O", 0.9763, 0.8566, 0.0753], ["Hf", 0.9247, 0.3251, 0.4413], ["O", 0.8915, 0.7881, 0.257], ["O", 0.1696, 0.5551, 0.3048], ["O", 0.1556, 0.2192, 0.6282], ["O", 0.3524, 0.1353, 0.7077], ["O", 0.3173, 0.5113, 0.123], ["Hf", 0.4618, 0.4818, 0.192], ["O", 0.7387, 0.2869, 0.8367], ["O", 0.7736, 0.4613, 0.6366], ["Hf", 0.1579, 0.55, 0.1263], ["O", 0.6059, 0.1114, 0.58], ["O", 0.3146, 0.233, 0.2476], ["O", 0.3239, 0.2389, 0.451], ["P", 0.5687, 0.2106, 0.1261], ["P", 0.0104, 0.8948, 0.5425], ["Hf", 0.1481, 0.3784, 0.6806], ["Hf", 0.8854, 0.3555, 0.742], ["O", 0.0397, 0.6728, 0.1488], ["O", 0.2414, 0.9291, 0.7479], ["O", 0.6719, 0.8842, 0.2242], ["P", 0.9985, 0.7894, 0.1852], ["O", 0.4809, 0.2875, 0.775], ["P", 0.8126, 0.6269, 0.8474], ["P", 0.2784, 0.869, 0.8548], ["O", 0.5186, 0.1307, 0.3825], ["O", 0.1775, 0.4804, 0.5174], ["O", 0.7767, 0.2577, 0.6219], ["O", 0.2888, 0.7357, 0.3415], ["O", 0.0556, 0.4185, 0.1134], ["O", 0.9361, 0.8175, 0.6178], ["O", 0.53, 0.3198, 0.1798], ["O", 0.5817, 0.2229, 0.993], ["P", 0.9856, 0.3107, 0.1295], ["Hf", 0.76, 0.215, 0.9887], ["O", 0.9805, 0.3626, 0.5953], ["O", 0.5456, 0.9479, 0.4686], ["O", 0.9796, 0.9672, 0.8416], ["O", 0.1839, 0.8719, 0.9447], ["O", 0.5858, 0.0821, 0.8221], ["Hf", 0.2136, 0.0679, 0.6313], ["O", 0.5029, 0.61, 0.2814], ["O", 0.2118, 0.5469, 0.7551], ["O", 0.5686, 0.5503, 0.067], ["O", 0.0542, 0.9942, 0.6103], ["O", 0.388, 0.9166, 0.9035], ["O", 0.0049, 0.465, 0.3915], ["O", 0.6054, 0.9346, 0.0247], ["P", 0.6085, 0.8457, 0.117], ["O", 0.4874, 0.1095, 0.1327], ["O", 0.9327, 0.935, 0.4466], ["Hf", 0.7759, 0.835, 0.6655], ["O", 0.8703, 0.5167, 0.8266], ["P", 0.6022, 0.0731, 0.4591], ["O", 0.2752, 0.3206, 0.7891], ["O", 0.3682, 0.1682, 0.9119], ["O", 0.8007, 0.9847, 0.7393], ["O", 0.3797, 0.4174, 0.3377], ["O", 0.3747, 0.9294, 0.3077], ["P", 0.3055, 0.3149, 0.3486], ["Hf", 0.8116, 0.9295, 0.3236], ["P", 0.7174, 0.3675, 0.5683], ["Hf", 0.0312, 0.1236, 0.2723], ["O", 0.0389, 0.371, 0.801], ["Hf", 0.4906, 0.0523, 0.9509], ["O", 0.7236, 0.8318, 0.4903], ["O", 0.0933, 0.8501, 0.248], ["O", 0.9371, 0.2969, 0.2501], ["O", 0.8898, 0.3096, 0.0412], ["O", 0.2767, 0.0102, 0.4872], ["Hf", 0.4445, 0.7613, 0.3108], ["O", 0.7681, 0.6873, 0.7399], ["P", 0.6838, 0.6049, 0.0527], ["O", 0.9225, 0.1634, 0.7709], ["O", 0.0604, 0.205, 0.1189]]}, "structure_after_r2scan": {"lattice_angstrom": [[12.343, -0.161, 0.049], [-0.161, 11.508, 0.322], [0.049, 0.322, 11.413]], "sites_fractional": [["O", 0.7241, 0.5795, 0.9539], ["O", 0.5647, 0.7062, 0.4601], ["O", 0.5618, 0.835, 0.2228], ["O", 0.8044, 0.063, 0.9523], ["O", 0.905, 0.6887, 0.9558], ["O", 0.1778, 0.0269, 0.3045], ["O", 0.6177, 0.7995, 0.6546], ["O", 0.0983, 0.8242, 0.5171], ["P", 0.1717, 0.6665, 0.8234], ["O", 0.6302, 0.744, 0.0371], ["P", 0.3773, 0.2522, 0.7772], ["O", 0.7756, 0.4026, 0.44], ["O", 0.897, 0.0352, 0.225], ["P", 0.1565, 0.4845, 0.3911], ["P", 0.864, 0.0465, 0.8347], ["O", 0.7009, 0.0298, 0.3775], ["Hf", 0.2227, 0.8511, 0.3979], ["O", 0.9882, 0.2022, 0.4112], ["O", 0.6115, 0.36, 0.5782], ["O", 0.0731, 0.7372, 0.787], ["Hf", 0.622, 0.2156, 0.7066], ["Hf", 0.3466, 0.0673, 0.3097], ["P", 0.6168, 0.8045, 0.5213], ["O", 0.6664, 0.1808, 0.1658], ["O", 0.2746, 0.7557, 0.8097], ["O", 0.7195, 0.5963, 0.1787], ["Hf", 0.023, 0.819, 0.9358], ["O", 0.153, 0.6496, 0.9606], ["O", 0.1779, 0.3515, 0.3524], ["O", 0.0121, 0.8481, 0.1045], ["Hf", 0.9324, 0.3558, 0.4269], ["O", 0.9123, 0.7754, 0.2865], ["O", 0.204, 0.5588, 0.2878], ["O", 0.1639, 0.2394, 0.6153], ["O", 0.3673, 0.1666, 0.6776], ["O", 0.2971, 0.4845, 0.0853], ["Hf", 0.4312, 0.4759, 0.1692], ["O", 0.7302, 0.2736, 0.8366], ["O", 0.7819, 0.4689, 0.6486], ["Hf", 0.1511, 0.5422, 0.1123], ["O", 0.6143, 0.1024, 0.5615], ["O", 0.2961, 0.2288, 0.2301], ["O", 0.3099, 0.2058, 0.4386], ["P", 0.5485, 0.2044, 0.1291], ["P", 0.0189, 0.9192, 0.5396], ["Hf", 0.1478, 0.3891, 0.681], ["Hf", 0.8934, 0.3495, 0.7458], ["O", 0.026, 0.6408, 0.1675], ["O", 0.2509, 0.9629, 0.7288], ["O", 0.7457, 0.881, 0.1546], ["P", 0.0148, 0.7614, 0.2138], ["O", 0.4937, 0.3034, 0.7658], ["P", 0.8318, 0.6126, 0.8833], ["P", 0.2686, 0.8911, 0.8402], ["O", 0.5052, 0.0976, 0.3742], ["O", 0.1968, 0.4917, 0.514], ["O", 0.7811, 0.2627, 0.6164], ["O", 0.3206, 0.7293, 0.4399], ["O", 0.0481, 0.4167, 0.0812], ["O", 0.9297, 0.8669, 0.6235], ["O", 0.5108, 0.3178, 0.1711], ["O", 0.5693, 0.2111, 0.9919], ["P", 0.968, 0.3214, 0.1331], ["Hf", 0.7448, 0.2099, 0.9997], ["O", 0.9825, 0.3807, 0.5939], ["O", 0.5504, 0.9136, 0.475], ["O", 0.9465, 0.9501, 0.8611], ["O", 0.1737, 0.8972, 0.9262], ["O", 0.5669, 0.0786, 0.8059], ["Hf", 0.2396, 0.0968, 0.5957], ["O", 0.4355, 0.6241, 0.2401], ["O", 0.1913, 0.5607, 0.76], ["O", 0.5536, 0.5394, 0.0563], ["O", 0.0783, 0.0237, 0.5844], ["O", 0.3748, 0.9196, 0.9005], ["O", 0.0338, 0.4907, 0.383], ["O", 0.5891, 0.9483, 0.0281], ["P", 0.6311, 0.8556, 0.114], ["O", 0.462, 0.1044, 0.143], ["O", 0.9581, 0.9579, 0.4249], ["Hf", 0.7813, 0.8361, 0.6797], ["O", 0.8787, 0.5017, 0.8482], ["P", 0.597, 0.0484, 0.4459], ["O", 0.2932, 0.3459, 0.7686], ["O", 0.3663, 0.1764, 0.8938], ["O", 0.7792, 0.9885, 0.7533], ["O", 0.3758, 0.3999, 0.3331], ["O", 0.3556, 0.8965, 0.2776], ["P", 0.2949, 0.2993, 0.3394], ["Hf", 0.8175, 0.9177, 0.3101], ["P", 0.7325, 0.3831, 0.5661], ["Hf", 0.0305, 0.0962, 0.2965], ["O", 0.0416, 0.3582, 0.8054], ["Hf", 0.4775, 0.0542, 0.9412], ["O", 0.7407, 0.8267, 0.4928], ["O", 0.1173, 0.7901, 0.28], ["O", 0.9121, 0.3595, 0.2419], ["O", 0.88, 0.2968, 0.0404], ["O", 0.3018, 0.9879, 0.476], ["Hf", 0.4462, 0.7534, 0.3348], ["O", 0.7968, 0.6944, 0.7782], ["P", 0.6584, 0.6098, 0.0703], ["O", 0.9132, 0.158, 0.7831], ["O", 0.0366, 0.2142, 0.1578]]}, "run_times": ["r²SCAN and HSE06 on the channel's crystal in our DFT code (4 atoms): 11 s on 16 vCPUs (Intel Xeon).", "melt, quench and vibrations of the glass with PET-MAD, 6 runs (104 atoms): 1,494 to 1,848 s each on 4 vCPUs (AMD EPYC).", "r²SCAN relaxation of the glass in our DFT code, 6 runs (104 atoms): 165 to 645 s each on 16 vCPUs (AMD EPYC, Intel Xeon).", "levels of the glass in our DFT code, once with HSE06 and twice with dielectric-dependent PBE0, 6 runs (104 atoms): 415 to 674 s each on 16 vCPUs (AMD EPYC, Intel Xeon).", "melt and quench of the insulator on the channel with PET-MAD, 10 runs (281 atoms): 1,276 to 2,698 s each on 16 vCPUs (AMD EPYC).", "r²SCAN relaxation of the stack in our DFT code, 10 runs (371 atoms): 486 to 1,045 s each on 16 vCPUs (AMD EPYC, Intel Xeon)."]}